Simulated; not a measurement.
{"material": "amorphous Ga₇₄Sn₂₆ oxide", "nominal_atomic_percent": {"Ga": 28.14, "O": 61.98, "Sn": 9.89}, "how_its_cells_were_made": "The learned potential PET-MAD-S 1.6 cooled 6 melts of about 100 atoms (starting temperature 3300 to 4100 K) at 72 to 90 K/ps, with its pressure corrected to DFT's, to 45% of their starting temperature, and then to 300 K in a few ps. VASP, in r²SCAN+rVV10 without spin, then relaxed each glass's atoms and volume at 0 K. Springs kept the hot anions from pairing. So fast a quench leaves more disorder than a real glass has, and the composition may really crystallise or unmix.", "cell": "Number 3 of 6. One cell's values scatter about the glass's.", "atoms_in_the_cell": {"Ga": 28, "O": 62, "Sn": 10}, "structure": {"method": "A learned potential's quench, last relaxed in r²SCAN+rVV10 by our DFT code.", "cubic_cell_side_angstrom": 10.616, "positions_angstrom": {"Ga": [[1.32, 9.63, 4.38], [7.06, 7.03, 9.27], [2.88, 1.1, 8.93], [9.16, 3.32, 5.06], [3.51, 1.23, 3.46], [10.39, 2.57, 7.95], [6.29, 6.59, 2.31], [4.64, 6.48, 7.08], [1.52, 6.94, 5.96], [8.44, 9.44, 9.1], [10.45, 1.09, 2.82], [0.76, 5.05, 10.08], [5.5, 2.19, 9.94], [7.86, 3.9, 8.33], [6.55, 1.55, 4.97], [5.05, 9.45, 9.14], [2.62, 7.32, 9.04], [4.32, 10.2, 6.18], [1.98, 1.14, 6.18], [4.99, 2.88, 7.02], [8.22, 5.28, 0.61], [9.87, 5.99, 2.88], [5.12, 4.9, 4.81], [9.45, 0.14, 5.96], [2.94, 3.63, 1.05], [0.49, 0.75, 10.36], [5.16, 9.1, 3.11], [4.61, 5.44, 10.32]], "O": [[6.7, 8.89, 9.61], [3.05, 10.47, 4.78], [6.55, 1.65, 0.77], [2.99, 0.11, 7.39], [2.45, 0.85, 0.11], [4.7, 3.55, 0.26], [3.41, 5.1, 4.06], [8.43, 9.79, 7.28], [10.51, 7.37, 6.59], [4.09, 10.29, 2.21], [2.71, 2.72, 2.59], [7.58, 7.23, 7.38], [2.99, 2.33, 5.04], [0.38, 4.42, 8.37], [1.58, 3.54, 10.54], [0.73, 9.56, 0.11], [5.4, 1.65, 3.42], [8.2, 7.87, 4.84], [8.92, 7.89, 9.97], [1.9, 7.87, 1.58], [9.18, 0.24, 9.91], [7.85, 2.54, 3.95], [8.51, 4.44, 6.69], [9.25, 1.95, 6.44], [10.48, 1.86, 1.08], [1.48, 0.05, 2.73], [8.97, 2.77, 9.25], [3.51, 2.71, 8.24], [5.87, 4.8, 3.04], [1.05, 5.36, 3.0], [4.1, 4.67, 6.74], [6.81, 8.57, 2.43], [8.12, 3.56, 1.29], [8.0, 5.38, 9.4], [10.12, 5.69, 0.78], [0.89, 1.27, 8.69], [1.49, 5.1, 5.86], [8.73, 0.39, 2.15], [9.42, 5.18, 4.52], [10.05, 10.15, 4.13], [0.07, 2.62, 3.99], [8.09, 6.07, 2.27], [9.91, 7.92, 2.47], [5.23, 8.97, 7.34], [2.91, 7.34, 7.19], [5.98, 3.41, 5.54], [5.63, 6.53, 5.56], [3.52, 8.69, 9.94], [5.41, 9.32, 4.89], [6.23, 6.15, 0.49], [7.67, 10.54, 4.97], [1.91, 7.84, 4.38], [6.22, 3.08, 8.48], [5.43, 1.09, 6.4], [1.17, 2.74, 6.66], [4.6, 7.38, 2.76], [4.76, 0.62, 9.4], [3.0, 5.45, 9.15], [0.71, 10.43, 6.06], [5.3, 6.47, 8.81], [0.97, 6.91, 9.68], [3.35, 5.49, 1.17]], "Sn": [[6.95, 8.79, 6.15], [2.54, 9.71, 1.08], [6.54, 3.02, 2.45], [8.49, 9.27, 3.25], [2.75, 6.54, 2.81], [8.92, 6.35, 6.13], [2.27, 4.23, 7.58], [8.55, 1.71, 0.46], [1.8, 3.8, 4.23], [10.54, 7.79, 0.53]]}}, "density": {"method": "The volume that VASP's r²SCAN+rVV10 gave after the learned potential's quench.", "known_error": "It was 4% from the measured density (root mean square) in 45 oxide glasses and dense films.", "g_per_cm3": 5.73}, "thermal_conductivity": {"method": "Calculated by the harmonic theory of Allen and Feldman, in r²SCAN+rVV10 without spin, by our plane-wave PAW DFT code. That relaxed the cell's atoms again at its volume, to 0.003 eV/Å, and found its force constants by perturbation theory, at 500 eV and Γ. They were interpolated to 4×4×4 wavevectors, with the long-ranged forces of the Born charges. A mode's diffusivity sums its couplings to the others by the heat flux, and we gave that sum's delta function a Gaussian's standard deviation of 1.1 meV, which is four spacings of the lower half of the modes. The modes have Bose–Einstein statistics, and the structure is frozen at every temperature. Anharmonicity, the long free paths of sound waves, any electrons' heat and a film's interfaces are left out.", "known_error": "It usually reads low, and it failed its check on films. For about 55 bulk oxide glasses at room temperature, it gave a median 0.8 of the measured value, and 0.65 to 1.1 for eight in ten. About a quarter of those were measured as diffusivities, which we multiplied by our own heat capacities. For 19 oxide and nitride films the median was 0.8 too, but that range was 0.5 to 1.6, and it predicted the changes between one laboratory's films no better than assuming none. In–Zn and In–Ga–Zn oxides read 0.45 to 0.75, and no oxide of Hf or Zr could be checked. Other temperatures are nearly unchecked, and the cold values can be much lower still, as Si₃N₄'s was at 100 K.", "at_300_k_w_per_m_k": 0.904, "along_x_y_and_z_at_300_k_w_per_m_k": [1.0, 0.839, 0.869], "by_temperature_w_per_m_k": {"100 K": 0.475, "150 K": 0.646, "200 K": 0.764, "250 K": 0.846, "300 K": 0.904, "400 K": 0.975, "500 K": 1.01, "600 K": 1.04}}, "dielectric_response": {"method": "Perturbation theory in r²SCAN+rVV10 by our DFT code, on a shifted 2×2×2 mesh, with the ions' part from the harmonic modes at Γ. One soft mode can dominate that part in a cell.", "known_error": "These weren't themselves checked against measurements. In 356 oxide cells both constants were a median 2% above those of a method in VASP, whose static constant erred by about 25% against measured oxides. That one was 1.6 to 1.8 times too high for five of nine films with much La or Zr, and only 0.4 to 0.6 of the four highest measured constants, those of Nb₂O₅, SrTa₂O₆, LaLuO₃ and a bismuth borate.", "electronic_dielectric_constant": 3.84, "static_dielectric_constant": 12.6, "mean_born_charges_e": {"Ga": 3.02, "O": -2.02, "Sn": 4.06}}, "run_times": ["r²SCAN+rVV10 relaxation, perturbation theory with a field and Allen–Feldman sums in our DFT code (100 atoms): 619 s on 16 vCPUs (AMD EPYC)."]}